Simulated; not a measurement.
{"formula": "ZrO2", "space_group": "Pca2_1", "property": "point defect", "of": {"defect": "Ni on Zr's site"}, "method": {"name": "r²SCAN supercell at one k-point, searched from several starting structures in PBEsol, relaxed in VASP, given its energies by single points in our DFT code, corrected for its size, and set against HSE06's band edges, with VASP's changes of energy in a larger supercell of 192 atoms", "program": "VASP 6.6.1 for the supercells' structures, with our DFT code for their energies, our DFT code for the band edges and the permittivity, and pydefect 0.10.1 for the correction", "known_error": "Twenty-nine levels of Ti to Cu, nearly all in tetrahedral semiconductors, were 0.2 eV from measured ones on average, but both in gaps of over 3.5 eV were 0.8 too high; formation energies were 0.5 eV off for Schottky and Frenkel pairs, nearly all in halides, and a like calculation of neutral oxygen vacancies was 0.8 eV off; those tests had no larger supercell. This method failed a later check on 3d metals on a host atom's site, though it would have passed without the cases in Ge. It missed 8 of 35 measured levels, and we allowed at most a fifth. With each missed one put at a band edge, it was off by 19% of the gap on average, and a guess of mid-gap by 23%. That leaves out 10 more, which it hadn't been run for. Of the 19 in hosts other than Ge it missed 1, and was off by 10%, against that guess's 24%. All those tests but the oxygen vacancies' had VASP's energies for the supercells, and not our DFT code's. The cells weren't relaxed again in our DFT code, which would usually change the energies only slightly. A capture's relaxation and emission peak are more sensitive to that."}, "notes": ["Charges from +2 to −4 were calculated, in a supercell of 96 atoms whose images lie 10.6 Å apart. There, at one mean-value k-point, away from Γ, VASP relaxed 81 defect structures with PBEsol, and then, with r²SCAN, the best at each charge that the defect held. A relaxation stops, often at its first step in the second functional, once it is predicted to gain under 4 meV more in the first or 8 meV in the second, and that gain is counted. One that runs out of steps may have up to 50 meV left. The size correction (after Kumagai and Oba) uses a static permittivity of 22 to 28 by axis.", "Where Ni has a partly filled d or f shell, its levels are less sure, since r²SCAN misplaces such a shell.", "The remaining notes are on the crystal's structure and ground state.", "The gap in r²SCAN is typically 20 to 30% too narrow, by our tests."], "caution": "Some of these results are doubtful; see the notes after them.", "values": {"host_band_gap_eV": 5.5, "stable_charges": [2, 0, -1, -2, -4], "further_charges_may_be_stable": true, "transition_levels": [{"charges": "+2/0", "above_valence_band_eV": 1.1, "below_conduction_band_eV": 4.39}, {"charges": "0/-1", "above_valence_band_eV": 1.5, "below_conduction_band_eV": 4.0}, {"charges": "-1/-2", "above_valence_band_eV": 1.91, "below_conduction_band_eV": 3.59}, {"charges": "-2/-4", "above_valence_band_eV": 4.86, "below_conduction_band_eV": 0.64}], "formation_energy_with_fermi_level_at_valence_band_top_eV": {"+2": 0.53, "+1": 1.64, "0": 2.73, "-1": 4.22, "-2": 6.13, "-3": 11.01, "-4": 15.85}, "formation_energy_with_fermi_level_in_mid_gap_eV": 0.63, "growth_for_these_energies": {"favours_the_defect": "most", "chemical_potentials_from_elements_at_0_K_eV": {"Ni": -1.24, "Zr": -8.98}, "in_equilibrium_with": ["O₂ gas at 1000 K and 1 bar", "solid NiO from the Materials Project"]}, "unpaired_electrons": {"+2": 0, "0": 0, "-1": 1, "-2": 2, "-4": 0}, "capture_of_a_carrier": {"charge_before": -1, "captures": "electron", "zero_phonon_line_eV": 3.59, "relaxation_energy_eV": 1.04, "mean_phonon_energy_meV": 66, "huang_rhys_factor": 15.8, "classical_barrier_to_nonradiative_capture_eV": 1.57, "emission_peak_if_radiative_eV": 2.55, "emission_width_at_300_K_eV": 0.67}}, "structure": {"cell": {"a": 5.287, "b": 5.073, "c": 5.098}, "sites": [["Zr", "4a", 0.0306, 0.2336, 0], ["O", "4a", 0.1342, 0.4323, 0.3582], ["O", "4a", 0.2294, 0.9637, 0.7512]], "relaxed_in": "r²SCAN", "starting_structure": "a calculated one from the Materials Project"}, "ground_state": {"method": "r²SCAN", "program": "our DFT code", "energy_above_hull_meV_per_atom": 17, "magnetic_order": "none"}, "notes_on_the_results": {"notes": ["Aligned by the mean electrostatic potential, HSE06's valence-band top lies 0.73 eV below r²SCAN's, and its conduction-band bottom 0.38 eV above r²SCAN's, whose gap is 4.39 eV with the supercell's settings. Unless it is said below, a deep level stays put while those edges move, so its depth changes by that edge's shift.", "The formation energies and levels are from single points in our DFT code with r²SCAN, at the same k-point, on the structures that VASP relaxed: the perfect cell's and the defect's at charges of +2, +1, 0, −1, −2, −3 and −4. The elements' energies are our DFT code's too, as the chemical potentials are. The structures, the spins, the orbitals that decide which states count, the changes in the larger supercell and the relaxation that follows a capture are VASP's. So are r²SCAN's own gap and band edges above, and the energy by which the perfect crystal traps a carrier, which therefore compares only roughly with the energies here.", "With r²SCAN, VASP also relaxed the states that are stable or nearly so in a larger supercell, of 192 atoms whose images lie 14.4 Å apart, and corrected them likewise. That changed their energies by +0.05 eV at +2, +0.03 eV at +1, +0.01 eV at 0, +0.02 eV at −1, +0.02 eV at −2, +0.04 eV at −3 and +0.10 eV at −4. The results include those changes, while the structures, the relaxation that follows a capture and any other state's energy are the first cell's. Counting from the valence-band top, the first cell alone gave (+2/0) at 1.12 eV; (0/−1) at 1.49 eV; (−1/−2) at 1.90 eV; (−2/−4) at 4.82 eV.", "The level (+2/0) takes more than one electron at once, but there the charge +1 lies 0.01 eV higher, so near that a negative U isn't shown. The level (−2/−4) takes more than one electron at once, but there the charge −3 lies 0.02 eV higher, so near that a negative U isn't shown.", "At a charge of −2, with two unpaired electrons and 86% of the atoms' spin on one Ni, it has 5 O at 1.99 to 2.15 Å, where Zr had 7 O at 2.04 to 2.27 Å (of which 2 O are now 2.57 to 2.81 Å away), and lies 0.4 Å off the site. At a charge of −1, with one unpaired electron and 76% of the atoms' spin on one Ni, it has 5 O at 1.92 to 2.01 Å, where Zr had 7 O at 2.04 to 2.27 Å (of which 2 O are now 2.60 to 2.85 Å away), and lies 0.4 Å off the site. At a charge of 0, it has 6 O at 1.89 to 2.03 Å, where Zr had 7 O at 2.04 to 2.27 Å (of which 1 O is now 2.97 Å away), and lies 0.4 Å off the site. At a charge of −4, it has 3 O at 1.85 to 2.10 Å, where Zr had 7 O at 2.04 to 2.27 Å (of which 4 O are now 2.78 to 3.72 Å away), and lies 1.3 Å off the site. At a charge of +2, it has 6 O at 1.82 to 1.99 Å, where Zr had 7 O at 2.04 to 2.27 Å (of which 1 O is now 2.95 Å away), and lies 0.6 Å off the site, and one O atom has moved 0.9 Å towards the defect's site, and two O have formed a bond of 1.47 Å.", "At a charge of −1 the defect can capture an electron from the conduction-band bottom, which frees 3.59 eV. The atoms then move, by 1.8 amu^½ Å in mass-weighted distance, and give 1.04 eV to phonons, so the emission peaks at 2.55 eV. Of that relaxation, 0.30 eV is the correction for the cell's size, mostly for the ions' polarisation beyond it. The motion and its forces are only those within the cell. By the forces that set off that motion, the phonons' mean energy is 66 meV, and so the Huang–Rhys factor is 16. That makes the band 0.61 eV wide at half its height in the cold, and 0.67 eV at 300 K. The two states' parabolas cross 1.6 eV up, which is the classical barrier to capture without light. Any error in HSE06's gap passes into these energies. Stiff modes rule the phonons' mean energy, so the Huang–Rhys factor is a lower bound. This isn't the light of a transition within Ni's own d or f shells, which wasn't calculated. The electron is taken from its band's edge, though by this method it first traps itself in this crystal, by perhaps 0.28 eV, which would lower the zero-phonon line by as much. In our tests in GaN, this method's emission peaks were 0.15 to 0.9 eV too low.", "O₂ is taken as no richer than at 1000 K and 1 bar, and all else is at 0 K. With the Fermi level less than 2.43 eV below the conduction-band bottom its energy is below zero, so it would form until it had pushed the Fermi level back.", "The size correction reaches 1.6 eV in the first supercell, so the energy at a charge of −4 is less sure. Only the nearest neighbours are listed, so longer bonds may be left out. HSE06 often makes so wide a gap too narrow, by a few tenths of an eV or, in the widest, by over 2 eV, so levels may lie further from one edge or both than is given, and one just inside the true gap may be missed. The edges' error also passes into the formation energies of charged states, and of those with a shallow or localised carrier.", "The functionals r²SCAN and HSE06 agree that this defect can turn positive (a donor level) or negative (an acceptor level), but not on its charges: in r²SCAN it is stable at a charge of +2, 0, −1, −2 and −4; in HSE06 at +2, −1, −2, −3 and −4. A level counts here however deep it is, and needn't dope the crystal. Further charges may be stable in r²SCAN. The defect has no settled list of charges in DD-RSH-CAM. The one level that can be compared is (−1/−2): r²SCAN and HSE06 put it 35% and 23% of the way up their gaps, and differ by 12% of the gap. Levels that aren't settled in DD-RSH-CAM are left out of this comparison, and the functionals may differ more on those. These results aren't independent: each hybrid starts from r²SCAN's structures and spins and tries no other charge, and r²SCAN takes HSE06's band edges. The programs differ too, since r²SCAN's energies are our DFT code's and a hybrid's are VASP's, which can account for part of any disagreement. In r²SCAN, the two programs put this defect's levels up to 0.06 eV apart, or 1.1% of the gap.", "The remaining notes are on the crystal's structure and ground state.", "The crystal lies 17 meV per atom above another structure of this formula, a measured one (COD 2300296) in space group P2_1/c."]}, "run_times": {"this_property": ["Our DFT code, r²SCAN single point, 9 runs: from 4 s (12 atoms, 72 k-points) to 97 s (96 atoms, 1 k-point) on 4 vCPUs, summing to 7.3 min.", "Our DFT code, HSE06 single point with band energies (12 atoms, 36 k-points, bands at 8 k-points): 55 s on 16 vCPUs (Intel Xeon).", "Our DFT code, r²SCAN single point with band energies (12 atoms, 128 k-points, bands at 4 k-points): 6 s on 4 vCPUs (AMD EPYC).", "Our DFT code, r²SCAN DFPT Γ-point phonons, permittivity and Born charges with their ground state (12 atoms, 72 k-points, further k-points of its own for the field's response): 13 s on 16 vCPUs (AMD EPYC).", "pydefect, finite-size charge corrections, 75 runs: 2 to 4 s each on 4 vCPUs (AMD EPYC), summing to 3.7 min.", "Its runs, timed or not, include those on the perfect crystal, and any on an element, but not those behind its hull of competing phases."]}}